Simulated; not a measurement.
{"title": "Si₂H₆(g) + H* → SiH₃* + SiH₄(g), at a surface Si atom on H-covered Si(001)-2×1, with one Ge atom just under the site", "sort": "exchange with a surface group", "process": "epitaxy on Si from the vapour, or its doping, pretreatment or contamination", "equation": "Si₂H₆(g) + H* → SiH₃* + SiH₄(g)", "surface": "H-covered Si(001)-2×1, with one Ge atom just under the site: rows of dimers, eight to a cell. Each dangling bond bears H. The site is a surface Si atom. In the equation, * marks a group on the surface.", "molecules": ["disilane"], "series": [{"series": "exchange with a surface group, as a guest atom changes (reaction: Si₂H₆(g) + H* → SiH₃* + SiH₄(g); crystal: Si; face: (001)-2×1; cover of the other sites: H; at a surface Si atom)", "what_changes": "a guest atom", "here": "with one Ge atom just under the site"}, {"series": "exchange with a surface group, as the reaction changes (crystal: Si; face: (001)-2×1; cover of the other sites: H; a guest atom: with one Ge atom just under the site; at a surface Si atom)", "what_changes": "the reaction", "here": "Si₂H₆(g) + H* → SiH₃* + SiH₄(g)"}], "method": {"slab": "The slab has 7 atomic layers, and was built at the bulk's r²SCAN+rVV10 lattice constants. Its lowest two layers are held, as is the underside's ending of H. The top's reconstruction and cover were chosen, and weren't tested against others. For this record DFT relaxed all but the 64 held atoms of the slab's 160 (GeSi₁₁₁H₄₈), in a periodic cell of 15.37 by 15.37 Å at 90° (2.36 nm²) that is 27.5 Å high.", "dft": "Plane-wave PAW DFT in our DFT code, with a cutoff of 510 eV (around which the plane waves fade out), the single k-point (0.25, 0.25), Gaussian smearing of 0.02 eV and a dipole correction. Each gas is one molecule in a box, at the same cutoff. Structures were converged on r²SCAN+rVV10's own forces, to 0.03 eV/Å unless a doubt says otherwise, by our optimiser, in which a learned potential only chooses the next point. Each energy is then a single point with a search for lower electronic states, magnetic ones included. The values in HSE06-D3(BJ), rev-vdW-DF2, RPBE and ωB97M-V are such single points on r²SCAN+rVV10's structures, and not those methods' own minima or saddles. RPBE has no dispersion term, so can put a state that dispersion binds, as it does a large adsorbed molecule, far too high. The values on a finer k-mesh are single points on the same structures. VASP 6.6.1 repeated r²SCAN+rVV10's single points, with its own PAW datasets and a cutoff of 600 eV.", "search": "Paths were searched with the potential PET-MAD (PET-MAD-S 1.6, learned from r²SCAN without spin), with D3(BJ) added. From 2 choices of reacting atoms it relaxed 144 poses with the bonds half made, tried to climb from 24 of them to saddles, and drove the bonds from 10 other starts, and found 12 paths, repeats included. The choices were of these sorts: the two bonds swap partners; the molecule's Si atom gives one of its own H atoms to the leaving group, and takes the surface's. 6 of the lowest paths were then tried in DFT. The record gives one that runs downhill from the gas if there is one, and otherwise the lowest, preferring those without side reactions. Each saddle has a negative curvature in DFT, and was followed down on both sides. A lower path, or another reaction altogether, may exist. Any barrier between the gas and the path's start wasn't searched for in DFT.", "clusters": "A value “on a cluster” is the slab's in ωB97M-V, plus the named method's less ωB97M-V's on H16GeSi5, which is cut from each structure around the reacting atoms, with H on its 8 cut bonds. A gas is its own cluster. Those runs are our DFT code's, all-electron and scalar-relativistic, with the functionals in x2c-TZVPPall with added diffuse functions, and with no counterpoise correction. CCSD(T) is on restricted Hartree–Fock orbitals, with a frozen core and frozen natural orbitals, in x2c-TZVPPall, and MP2 adds the step to x2c-QZVPPall with diffuse functions, without extrapolating. Whatever the cluster leaves out, such as most of a molecule's binding by dispersion, stays the hybrid's. As a test of the cut, the change from r²SCAN+rVV10 to ωB97M-V in the barrier differs by 0.05 eV between cluster and slab, or 3% of that value.", "zero_point_terms": "They are harmonic, from the vibrations of 14 atoms at and around the reacting bonds, with all the others held. Each is for r²SCAN+rVV10's own states, and needn't suit a method whose value is between others.", "warnings": "The optimiser's points go through the program's interface for dynamics, which can warn of a trajectory's energy whenever the search jumps to an unrelated structure. A real change of electronic state at a given structure shows against its single point, and is then listed as a doubt."}, "known_errors": ["This sort of step hasn't been checked against measurements. Where 17 of our saddles' energies from the gas were set against experiments, mostly for small molecules on silicon and metals, r²SCAN+rVV10 was off by 0.38 eV on average (70% of their mean size), and too low in 16. On the same structures the error was 0.30 eV (55%) in rev-vdW-DF2, 0.28 eV (51%) in RPBE.", "In 94 random steps of this kind, a second search with two to four times the tries found a path more than 0.1 eV lower, or one with no barrier, in 6, where barriers averaged 1.0 eV. Six slower ones hadn't ended, and neither search can find a mechanism that wasn't among its routes.", "On our structures, mostly of non-metals, VASP's single points repeated 133 of r²SCAN+rVV10's barriers to 0.008 eV on average (1% of their mean size), and 159 reaction energies to 0.012 eV (1%). A finer k-mesh moved such values by under 0.01 eV on average (under 1%), and by 0.17 eV at most.", "Energies are electronic ones, extrapolated to no smearing, with no zero-point, thermal or entropy terms and no spin–orbit coupling. They hold for this slab and coverage, and the slab's size wasn't varied for this case."], "reacting_bonds": {"site_and_mechanism": "the molecule's Si atom gives one of its own H atoms to the leaving group, and takes the surface's", "bonds_to_form": ["Si161–Si11", "Si161–H159", "H166–Si162"], "bonds_to_break": ["Si161–Si162", "Si161–H166", "Si11–H159"]}, "outcome": "One saddle was found on the path.", "values": [{"quantity": "barrier", "definition": "The energy of the saddle less that of the adsorbed complex. The path itself starts 0.09 eV above the latter, and no barrier between those two was calculated.", "eV": {"r²SCAN+rVV10": 1.86, "CCSD(T) on a cluster": 2.02, "HSE06-D3(BJ)": 1.87, "rev-vdW-DF2": 1.75, "RPBE": 1.55, "ωB97M-V": 1.91, "r²SCAN+rVV10 on a finer k-mesh": 1.86, "r²SCAN+rVV10 in VASP": 1.87}, "agreement": "The slab's 4 methods with dispersion span 0.16 eV, or 9% of r²SCAN+rVV10's value.", "zero_point_term_to_add_eV": {"r²SCAN+rVV10": -0.04}}, {"quantity": "saddle's energy from the gas", "definition": "The energy of the saddle less that of the reactants apart. It's negative where the saddle lies below the gas's level.", "eV": {"r²SCAN+rVV10": 1.52, "CCSD(T) on a cluster": 1.55, "HSE06-D3(BJ)": 1.34, "rev-vdW-DF2": 1.4, "RPBE": 1.93, "ωB97M-V": 1.41, "r²SCAN+rVV10 on a finer k-mesh": 1.52, "r²SCAN+rVV10 in VASP": 1.52}, "agreement": "The slab's 4 methods with dispersion agree on the sign, and span 0.18 eV, or 12% of r²SCAN+rVV10's value. RPBE, without dispersion, has the same sign as r²SCAN+rVV10.", "zero_point_term_to_add_eV": {"r²SCAN+rVV10": 0.0}}, {"quantity": "reverse barrier", "definition": "The energy of the saddle less that of the path's end.", "eV": {"r²SCAN+rVV10": 1.95, "CCSD(T) on a cluster": 2.07, "HSE06-D3(BJ)": 1.93, "rev-vdW-DF2": 1.85, "RPBE": 1.85, "ωB97M-V": 1.94, "r²SCAN+rVV10 on a finer k-mesh": 1.95, "r²SCAN+rVV10 in VASP": 1.96}, "agreement": "The slab's 4 methods with dispersion span 0.10 eV, or 5% of r²SCAN+rVV10's value.", "zero_point_term_to_add_eV": {"r²SCAN+rVV10": -0.03}}, {"quantity": "largest rise", "definition": "Each method's own largest rise from one state to a later one, between the reactants and the products, among the states that it calculated. In r²SCAN+rVV10 it's from the adsorbed complex to the saddle.", "eV": {"r²SCAN+rVV10": 1.86, "CCSD(T) on a cluster": 2.02, "HSE06-D3(BJ)": 1.87, "rev-vdW-DF2": 1.75, "RPBE": 1.93, "ωB97M-V": 1.91, "r²SCAN+rVV10 on a finer k-mesh": 1.86, "r²SCAN+rVV10 in VASP": 1.87}, "agreement": "The slab's 4 methods with dispersion span 0.16 eV, or 9% of r²SCAN+rVV10's value.", "zero_point_term_to_add_eV": {"r²SCAN+rVV10": -0.04}}, {"quantity": "adsorption energy", "definition": "The energy of the adsorbed complex less that of the reactants apart. It's negative where the gas binds, before it reacts. Only places near the reacting sites were searched.", "eV": {"r²SCAN+rVV10": -0.34, "CCSD(T) on a cluster": -0.47, "HSE06-D3(BJ)": -0.53, "rev-vdW-DF2": -0.35, "RPBE": 0.38, "ωB97M-V": -0.49, "r²SCAN+rVV10 on a finer k-mesh": -0.34, "r²SCAN+rVV10 in VASP": -0.36}, "agreement": "The slab's 4 methods with dispersion agree on the sign, and span 0.19 eV, or 56% of r²SCAN+rVV10's value. RPBE, without dispersion, has the opposite sign to r²SCAN+rVV10.", "zero_point_term_to_add_eV": {"r²SCAN+rVV10": 0.04}}, {"quantity": "reaction energy", "definition": "The energy of the products apart less that of the reactants apart. It's negative where the step releases energy. The surface after was relaxed from this path's end, and may not be in its lowest form.", "eV": {"r²SCAN+rVV10": -0.29, "CCSD(T) on a cluster": -0.34, "HSE06-D3(BJ)": -0.39, "rev-vdW-DF2": -0.32, "RPBE": -0.11, "ωB97M-V": -0.33, "r²SCAN+rVV10 on a finer k-mesh": -0.29, "r²SCAN+rVV10 in VASP": -0.3}, "agreement": "The slab's 4 methods with dispersion agree on the sign, and span 0.10 eV, or 34% of r²SCAN+rVV10's value. RPBE, without dispersion, has the same sign as r²SCAN+rVV10.", "zero_point_term_to_add_eV": {"r²SCAN+rVV10": -0.01}}, {"quantity": "reaction energy before anything leaves", "definition": "The energy of the path's end less that of the reactants apart.", "eV": {"r²SCAN+rVV10": -0.43, "CCSD(T) on a cluster": -0.52, "HSE06-D3(BJ)": -0.59, "rev-vdW-DF2": -0.46, "RPBE": 0.08, "ωB97M-V": -0.52, "r²SCAN+rVV10 on a finer k-mesh": -0.43, "r²SCAN+rVV10 in VASP": -0.44}, "agreement": "The slab's 4 methods with dispersion agree on the sign, and span 0.16 eV, or 37% of r²SCAN+rVV10's value. RPBE, without dispersion, has the opposite sign to r²SCAN+rVV10.", "zero_point_term_to_add_eV": {"r²SCAN+rVV10": 0.03}}, {"quantity": "desorption energy of what leaves", "definition": "The energy of the products apart less that of the path's end. It includes the surface's relaxation afterwards, and no barrier to it was searched for.", "eV": {"r²SCAN+rVV10": 0.14, "CCSD(T) on a cluster": 0.18, "HSE06-D3(BJ)": 0.2, "rev-vdW-DF2": 0.13, "RPBE": -0.19, "ωB97M-V": 0.2, "r²SCAN+rVV10 on a finer k-mesh": 0.14, "r²SCAN+rVV10 in VASP": 0.15}, "agreement": "The slab's 4 methods with dispersion agree on the sign, and span 0.07 eV, or 50% of r²SCAN+rVV10's value. RPBE, without dispersion, has the opposite sign to r²SCAN+rVV10.", "zero_point_term_to_add_eV": {"r²SCAN+rVV10": -0.04}}], "rate_constants": {"about": "log₁₀ of rates in s⁻¹ over one saddle at one site, by harmonic transition-state theory. Each takes its method's energies, and r²SCAN+rVV10's quantum vibrations of the atoms that the zero-point terms cover, with those under 50 cm⁻¹ raised to that. The spread is that of the methods with dispersion. It isn't the whole error, since tunnelling, other paths, anharmonic motion and the other atoms' entropy are left out. None is given where a barrier is too low for the theory, or from a molecule that the method binds by under 3kT. They haven't been checked against measurements, and aren't rates of growth or etching.", "tables": [{"of": "From the gas over the saddle. It's for a free site and an ideal gas at 1 Torr, and holds while adsorbed molecules mostly desorb again. None is given where they would mostly fill the site.", "rates": [{"celsius": 400, "log10_per_second": {"r²SCAN+rVV10": -9.4, "CCSD(T) on a cluster": -9.6, "HSE06-D3(BJ)": -8.1, "rev-vdW-DF2": -8.5, "RPBE": -12.5, "ωB97M-V": -8.6}, "spread_in_decades": 1.5}, {"celsius": 600, "log10_per_second": {"r²SCAN+rVV10": -6.6, "CCSD(T) on a cluster": -6.8, "HSE06-D3(BJ)": -5.6, "rev-vdW-DF2": -5.9, "RPBE": -9.0, "ωB97M-V": -6.0}, "spread_in_decades": 1.2}, {"celsius": 800, "log10_per_second": {"r²SCAN+rVV10": -4.9, "CCSD(T) on a cluster": -5.0, "HSE06-D3(BJ)": -4.0, "rev-vdW-DF2": -4.3, "RPBE": -6.8, "ωB97M-V": -4.4}, "spread_in_decades": 1.0}, {"celsius": 1000, "log10_per_second": {"r²SCAN+rVV10": -3.6, "CCSD(T) on a cluster": -3.7, "HSE06-D3(BJ)": -2.9, "rev-vdW-DF2": -3.1, "RPBE": -5.2, "ωB97M-V": -3.2}, "spread_in_decades": 0.8}]}, {"of": "From the adsorbed complex over the saddle. The molecule can desorb instead, so this doesn't rank gases by how readily they react.", "rates": [{"celsius": 400, "log10_per_second": {"r²SCAN+rVV10": -1.1, "CCSD(T) on a cluster": -2.3, "HSE06-D3(BJ)": -1.1, "rev-vdW-DF2": -0.3, "RPBE": null, "ωB97M-V": -1.4}, "spread_in_decades": 2.0}, {"celsius": 600, "log10_per_second": {"r²SCAN+rVV10": 2.1, "CCSD(T) on a cluster": 1.2, "HSE06-D3(BJ)": 2.0, "rev-vdW-DF2": 2.7, "RPBE": null, "ωB97M-V": 1.8}, "spread_in_decades": 1.5}, {"celsius": 800, "log10_per_second": {"r²SCAN+rVV10": 4.0, "CCSD(T) on a cluster": 3.3, "HSE06-D3(BJ)": 4.0, "rev-vdW-DF2": 4.5, "RPBE": null, "ωB97M-V": 3.8}, "spread_in_decades": 1.2}, {"celsius": 1000, "log10_per_second": {"r²SCAN+rVV10": null, "CCSD(T) on a cluster": 4.8, "HSE06-D3(BJ)": 5.4, "rev-vdW-DF2": null, "RPBE": null, "ωB97M-V": 5.2}}]}]}, "notes": ["HSE06-D3(BJ)'s values are less sure, since the program warned of the saddle (dispersion reference change)."], "states": {"about": "All of these are r²SCAN+rVV10's, unless a key names another method. An atom's number is its place in the cell, and a bonded neighbour is any atom within about 1.3 times the sum of the covalent radii, which at a saddle can be a mere contact. Energies count from the surface before the step, with any arriving gas far away. An imaginary wavenumber is from DFT's curvature along a direction that the optimiser's model gave, so its size is a lower limit. Stiff vibrations are the harmonic ones above 1300 cm⁻¹, of the atoms around the reacting bonds alone. Bader's charges are left out where their basins were doubtful, and on a slab with covalent bonds between like atoms, where their signs can mislead. Löwdin's are on another scale, and are too positive by the electrons that their orbitals miss, as their mean shows. A slab's gap and edges are those of the whole thin slab at its k-points, surface states and underside included, so they aren't the material's own. Those points omit Γ, so they can overstate even the slab's gap, and serve only to compare states. Where a molecule has no bound empty level, its LUMO is a state of its box. The dipole is the whole cell's, and is positive where its positive end is on top.", "in_order": [{"state": "the surface before the step", "is": "a minimum", "lengths_Å": {"Si11–H159": 1.49}, "stiff_vibrations_per_cm": [2155, 2162], "bonded_neighbours_Å": {"Si11": "H159 1.49, Si27 2.35, Si12 2.41, Ge23 2.39", "H159": "Si11 1.49"}, "loewdin_charges_e": {"Si11": 0.18, "H159": -0.04, "mean of all atoms": 0.04}, "gap_eV": {"r²SCAN+rVV10": 1.98, "HSE06-D3(BJ)": 2.44}, "band_edges_from_the_vacuum_eV": {"r²SCAN+rVV10": {"highest_filled": -5.37, "lowest_empty": -3.39}, "HSE06-D3(BJ)": {"highest_filled": -5.62, "lowest_empty": -3.18}}, "dipole_e_Å": 0.21}, {"state": "the arriving gas", "is": "a molecule of Si₂H₆", "lengths_Å": {"H166–Si162": 3.17, "Si161–Si162": 2.34, "Si161–H166": 1.48}, "stiff_vibrations_per_cm": [2209, 2214, 2215, 2216, 2224, 2225], "bonded_neighbours_Å": {"Si161": "H166 1.48, H167 1.48, H168 1.48, Si162 2.34", "Si162": "H165 1.48, H164 1.48, H163 1.48, Si161 2.34", "H166": "Si161 1.48"}, "loewdin_charges_e": {"Si161": 0.4, "Si162": 0.4, "H166": -0.07, "mean of all atoms": 0.05}, "homo_lumo_gap_eV": {"r²SCAN+rVV10": 7.19, "HSE06-D3(BJ)": 7.45}}, {"state": "the adsorbed complex", "is": "a minimum off the path, the lowest that was found with the gas whole, which may lie at another site", "energy_eV": -0.34, "lengths_Å": {"H166–Si162": 3.19, "Si161–Si162": 2.35, "Si161–H166": 1.49, "Si161–H154": 2.82, "Si161–H159": 2.82}, "stiff_vibrations_per_cm": [2145, 2158, 2184, 2193, 2203, 2208, 2211, 2216], "bonded_neighbours_Å": {"H154": "Si10 1.49", "H159": "Si11 1.49", "Si161": "H167 1.49, H168 1.49, H166 1.49, Si162 2.35", "Si162": "H165 1.49, H164 1.49, H163 1.49, Si161 2.35", "H166": "Si161 1.49"}, "loewdin_charges_e": {"H154": -0.07, "H159": -0.07, "Si161": 0.37, "Si162": 0.37, "H166": -0.1, "mean of all atoms": 0.04}, "gap_eV": {"r²SCAN+rVV10": 1.98, "HSE06-D3(BJ)": 2.43}, "dipole_e_Å": 0.19}, {"state": "the path's start", "is": "a minimum", "energy_eV": -0.25, "lengths_Å": {"Si161–Si11": 4.82, "Si161–H159": 3.98, "H166–Si162": 3.16, "Si161–Si162": 2.34, "Si161–H166": 1.49, "Si11–H159": 1.49}}, {"state": "the saddle", "is": "a saddle", "energy_eV": 1.52, "lengths_Å": {"Si161–Si11": 3.06, "Si161–H159": 2.24, "H166–Si162": 1.57, "Si161–Si162": 2.6, "Si161–H166": 1.81, "Si11–H159": 1.51}, "angles_deg": {"Si162–Si161–Si11": 150, "H166–Si161–Si11": 173, "H159–Si11–Si161": 44, "Si162–Si161–H159": 178, "H166–Si161–H159": 146, "Si11–H159–Si161": 108, "Si161–Si162–H166": 43, "Si161–H166–Si162": 100}, "imaginary_wavenumber_per_cm": 58, "stiff_vibrations_per_cm": [1735, 2051, 2101, 2119, 2165, 2169, 2246, 2268], "bonded_neighbours_Å": {"Si11": "H159 1.51, Si27 2.36, Si12 2.40, Ge23 2.40", "H159": "Si11 1.51", "Si161": "H168 1.50, H167 1.50, H166 1.81, Si162 2.60", "Si162": "H163 1.48, H165 1.48, H164 1.49, H166 1.57, Si161 2.60", "H166": "Si162 1.57, Si161 1.81"}, "loewdin_charges_e": {"Si11": 0.19, "H159": -0.04, "Si161": 0.1, "Si162": 0.6, "H166": 0.0, "mean of all atoms": 0.04}, "gap_eV": {"r²SCAN+rVV10": 1.96, "HSE06-D3(BJ)": 2.41}, "dipole_e_Å": 0.3}, {"state": "the path's end", "is": "a minimum", "energy_eV": -0.43, "lengths_Å": {"Si161–Si11": 2.35, "Si161–H159": 1.49, "H166–Si162": 1.48, "Si161–Si162": 4.0, "Si161–H166": 3.7, "Si11–H159": 3.14}, "stiff_vibrations_per_cm": [2157, 2190, 2202, 2210, 2213, 2234, 2242, 2245], "bonded_neighbours_Å": {"Si11": "Si161 2.35, Si27 2.35, Si12 2.41, Ge23 2.40", "H159": "Si161 1.49", "Si161": "H167 1.49, H168 1.49, H159 1.49, Si11 2.35", "Si162": "H165 1.48, H166 1.48, H164 1.48, H163 1.49", "H166": "Si162 1.48"}, "loewdin_charges_e": {"Si11": 0.03, "H159": -0.07, "Si161": 0.4, "Si162": 0.55, "H166": -0.07, "mean of all atoms": 0.04}, "gap_eV": {"r²SCAN+rVV10": 1.98, "HSE06-D3(BJ)": 2.43}, "dipole_e_Å": 0.23}, {"state": "the surface after the step", "is": "a minimum", "lengths_Å": {"Si161–Si11": 2.33, "Si161–H159": 1.49, "Si11–H159": 3.17}, "stiff_vibrations_per_cm": [2151, 2199, 2209, 2210], "bonded_neighbours_Å": {"Si11": "Si161 2.33, Si27 2.36, Si12 2.41, Ge23 2.40", "H159": "Si161 1.49", "Si161": "H167 1.49, H159 1.49, H168 1.49, Si11 2.33"}, "loewdin_charges_e": {"Si11": 0.03, "H159": -0.07, "Si161": 0.41, "mean of all atoms": 0.04}, "gap_eV": {"r²SCAN+rVV10": 1.98, "HSE06-D3(BJ)": 2.44}, "band_edges_from_the_vacuum_eV": {"r²SCAN+rVV10": {"highest_filled": -5.38, "lowest_empty": -3.39}, "HSE06-D3(BJ)": {"highest_filled": -5.63, "lowest_empty": -3.19}}, "dipole_e_Å": 0.2}, {"state": "the leaving gas", "is": "a molecule of SiH₄", "lengths_Å": {"H166–Si162": 1.48}, "stiff_vibrations_per_cm": [2237, 2242, 2243, 2243], "bonded_neighbours_Å": {"Si162": "H166 1.48, H163 1.48, H164 1.48, H165 1.48", "H166": "Si162 1.48"}, "loewdin_charges_e": {"Si162": 0.56, "H166": -0.08, "mean of all atoms": 0.05}, "homo_lumo_gap_eV": {"r²SCAN+rVV10": 8.81, "HSE06-D3(BJ)": 9.02}}]}, "structures": {"about": "Positions in Å of the reacting groups and the atoms that hold them, with the vacuum along +z. The slab is periodic in its plane, so two bonded atoms may be printed a cell apart. The minima and saddles are r²SCAN+rVV10's.", "the path's start": "Si11 8.42 7.72 15.02; Si12 10.83 7.69 15.00; Ge23 7.78 5.77 13.80; Si27 7.80 9.62 13.77; H159 7.89 7.73 16.42; Si161 9.26 4.89 18.83; Si162 10.02 2.68 18.80; H163 11.51 2.63 18.84; H164 9.49 1.96 19.99; H165 9.57 1.96 17.58; H166 9.81 5.58 20.03; H167 7.78 4.93 18.90; H168 9.70 5.64 17.63", "the saddle": "Si11 8.45 7.72 15.01; Si12 10.85 7.71 15.00; Ge23 7.77 5.75 13.82; Si27 7.80 9.62 13.76; H159 7.86 7.85 16.39; Si161 8.82 6.30 17.69; Si162 10.01 4.50 19.13; H163 11.35 5.03 18.82; H164 10.01 4.05 20.55; H165 9.57 3.37 18.30; H166 8.94 5.62 19.36; H167 7.36 6.13 18.03; H168 9.14 7.56 18.46", "the path's end": "Si11 8.40 7.73 15.03; Si12 10.81 7.70 15.00; Ge23 7.78 5.77 13.80; Si27 7.81 9.61 13.75; H159 6.24 8.88 16.99; Si161 7.34 7.88 17.12; Si162 9.68 5.15 18.86; H163 9.58 5.77 17.51; H164 10.76 5.82 19.62; H165 9.99 3.71 18.71; H166 8.39 5.32 19.56; H167 6.74 6.58 17.51; H168 8.26 8.34 18.19"}, "run_times": ["relaxations with the learned potential PET-MAD and D3(BJ) (160 atoms): 23 s on 8 vCPUs (AMD EPYC).", "search for the step's paths with the learned potential PET-MAD and D3(BJ) (168 atoms): 5,405 s on 16 vCPUs (AMD EPYC).", "r²SCAN+rVV10 relaxation in our DFT code, with the learned potential PET-MAD choosing the steps, 5 runs (160 to 168 atoms): 72 to 172 s each on 16 vCPUs (AMD EPYC).", "r²SCAN+rVV10 single point in our DFT code, with a search for lower electronic states, 8 runs (160 to 168 atoms): 106 to 212 s each on 16 vCPUs (AMD EPYC).", "r²SCAN+rVV10 relaxation of a molecule in our DFT code, with the learned potential PET-MAD choosing the steps, 2 runs (5 to 8 atoms): 16 to 31 s each on 8 vCPUs (AMD EPYC).", "r²SCAN+rVV10 single point of a molecule in our DFT code, with a search for lower electronic states, 4 runs (5 to 8 atoms): 19 to 25 s each on 8 vCPUs (AMD EPYC, Intel Xeon).", "r²SCAN+rVV10 search for saddles and their ends in our DFT code, with the learned potential PET-MAD choosing the steps (168 atoms): 2,728 s on 16 vCPUs (AMD EPYC).", "rev-vdW-DF2 single point of a molecule in our DFT code, with a search for lower electronic states, 2 runs (5 to 8 atoms): 11 to 15 s each on 8 vCPUs (AMD EPYC).", "RPBE single point of a molecule in our DFT code, with a search for lower electronic states, 2 runs (5 to 8 atoms): 6 to 8 s each on 8 vCPUs (AMD EPYC).", "HSE06-D3(BJ) single point of a molecule in our DFT code, with a search for lower electronic states, 2 runs (5 to 8 atoms): 13 to 15 s each on 8 vCPUs (AMD EPYC, Intel Xeon).", "ωB97M-V single point of a molecule in our DFT code, with a search for lower electronic states, 2 runs (5 to 8 atoms): 54 to 70 s each on 8 vCPUs (AMD EPYC).", "rev-vdW-DF2 single point in our DFT code, with a search for lower electronic states (160 atoms): 84 s on 16 vCPUs (AMD EPYC).", "RPBE single point in our DFT code, with a search for lower electronic states (160 atoms): 55 s on 16 vCPUs (AMD EPYC).", "HSE06-D3(BJ) single point in our DFT code, with a search for lower electronic states (160 atoms): 19 s on one H200.", "ωB97M-V single point in our DFT code, with a search for lower electronic states (160 atoms): 69 s on one H200.", "r²SCAN+rVV10 single point in our DFT code, with a search for lower electronic states (160 atoms): 392 s on 32 vCPUs (AMD EPYC).", "rev-vdW-DF2 single points on 4 structures in our DFT code, with a search for lower electronic states (168 atoms): 440 s on 16 vCPUs (AMD EPYC).", "RPBE single points on 4 structures in our DFT code, with a search for lower electronic states (168 atoms): 272 s on 16 vCPUs (AMD EPYC).", "HSE06-D3(BJ) single points on 4 structures in our DFT code, with a search for lower electronic states (168 atoms): 84 s on one H200.", "ωB97M-V single points on 4 structures in our DFT code, with a search for lower electronic states (168 atoms): 287 s on one H200.", "r²SCAN+rVV10 single points on 4 structures in our DFT code, with a search for lower electronic states (168 atoms): 1,693 s on 32 vCPUs (AMD EPYC).", "r²SCAN+rVV10 force constants by finite differences in our DFT code, 5 runs (160 to 168 atoms): 489 to 1,826 s each on 16 vCPUs (AMD EPYC, Intel Xeon).", "r²SCAN+rVV10 force constants by finite differences in our DFT code, 2 runs (5 to 8 atoms): 80 to 112 s each on 8 vCPUs (AMD EPYC).", "single points of a molecule or a capped cluster in HSE06-D3(BJ), ωB97M-V, r²SCAN+rVV10, in a triple-zeta basis, in our DFT code, 7 runs (5 to 22 atoms): 5 to 22 s each on 8 vCPUs (AMD EPYC, Intel Xeon).", "CCSD(T) of a molecule or a capped cluster in a triple-zeta basis, with MP2 in a quadruple-zeta one, in our DFT code, 3 runs (5 to 14 atoms): 6 to 48 s each on 8 vCPUs (AMD EPYC, Intel Xeon).", "CCSD(T) of a molecule or a capped cluster in a triple-zeta basis, with MP2 in a quadruple-zeta one, in our DFT code, 4 runs (17 to 22 atoms): 42 to 159 s each on 16 vCPUs (AMD EPYC)."]}